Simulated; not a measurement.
{"formula": "Ca3Cu2O4Br2", "space_group": "I4/mmm", "property": "electronic permittivity and Born charges", "method": {"name": "HSE06 perturbation theory, with the ions held, on the structure from r²SCAN+rVV10, in its magnetic order and averaged over that order's domains", "program": "dft", "known_error": "In our tests of HSE06 on 15 magnetic insulators, beside four in which it gave no value or didn't finish, the electronic permittivity was typically 6% from the measured one, and no crystal's mean error was much over 10%, except in two compounds of Eu, whose values were 20 and 51% too high, but no tested crystal was made of layers or chains."}, "notes": ["The indices and the reflectance, at normal incidence, hold well below the gap and above the vibrations, and the polarisability is by Clausius and Mossotti's relation. A single permittivity is a mean over directions, and the single index and the reflectance follow from the mean electronic permittivity. The principal indices are listed lowest first, and the birefringence is their spread.", "Tensors have x along a and y in the plane of a and b, and a Born tensor is that of the atom at its site's listed position, with a row for each direction of the field. An element's sites are numbered in the structure's order.", "The structure's stability wasn't tested in HSE06.", "The remaining notes are on the crystal's structure and ground state.", "Without a U, the gap in r²SCAN+rVV10 of a compound with moments on an open d shell can be several times too narrow.", "r²SCAN+rVV10 can choose the wrong magnetic order, or give one to a crystal that really has none."], "caution": "Some of these results are doubtful; see the notes after them.", "values": {"electronic_permittivity": 4.21, "refractive_index": 2.05, "principal_refractive_indices": [1.916, 2.116, 2.116], "birefringence": 0.2, "reflectance_below_the_gap": 0.119, "electronic_polarisability_Å3_per_formula_unit": 21.3, "electronic_permittivity_tensor": [[4.48, 0, 0], [0, 4.48, 0], [0, 0, 3.67]], "born_charges_e": [{"site": "Ca1", "mean": 2.38, "tensor": [[2.32, 0, 0], [0, 2.32, 0], [0, 0, 2.5]]}, {"site": "Ca2", "mean": 2.43, "tensor": [[2.51, 0, 0], [0, 2.51, 0], [0, 0, 2.26]]}, {"site": "Cu", "mean": 1.92, "tensor": [[2.43, 0, 0], [0, 2.43, 0], [0, 0, 0.9]]}, {"site": "O", "mean": -2.16, "tensor": [[-2.96, 0, 0], [0, -1.89, 0], [0, 0, -1.62]]}, {"site": "Br", "mean": -1.22, "tensor": [[-1.24, 0, 0], [0, -1.24, 0], [0, 0, -1.17]]}]}, "structure": {"cell": {"a": 3.838, "c": 23.416}, "sites": [["Ca", "2a", 0, 0, 0], ["Ca", "4e", 0, 0, 0.1326], ["Cu", "4e", 0, 0, 0.4348], ["O", "8g", 0, 0.5, 0.0675], ["Br", "4e", 0, 0, 0.3078]], "relaxed_in": "r²SCAN+rVV10", "starting_structure": "a calculated one from the Materials Project"}, "ground_state": {"method": "r²SCAN+rVV10", "program": "dft", "energy_above_hull_meV_per_atom": 0, "magnetic_order": "antiferromagnetic"}, "notes_on_the_results": {"notes": ["Where the gap without exact exchange is narrow or closed, as it is here, HSE06's electronic permittivity can be far off."]}, "run_times": {"this_property": ["HSE06 single point (22 atoms, 32 k-points, spin-polarised): 65 s on 16 vCPUs (AMD EPYC).", "HSE06 DFPT permittivity and Born charges with their ground state (22 atoms, 32 k-points, further k-points of its own for the field's response, spin-polarised): 10 min on 32 vCPUs (AMD EPYC).", "Together these used 5.7 vCPU-hours."]}}